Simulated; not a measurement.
{"formula": "MgNb4Ir5", "space_group": "P4/mmm", "property": "Bader charges", "method": {"name": "r²SCAN, with Bader's analysis of the density", "program": "our DFT code", "known_error": "In our tests on over 100 crystals, our DFT code's and VASP's mean charges of an element differed by 0.01 e in the median, and by about 0.3 e at most, in perchlorates, where our DFT code's match a calculation with all the electrons."}, "notes": ["Sites are numbered by element in the order of the structure's list, and are given only where an element's atoms differ by 0.05 e or more.", "A Bader charge is not an oxidation state: in a salt it's usually smaller, and in an alloy it also counts how the atoms share the space.", "Our own script averages the atoms' charges, and gives any maximum of the density on a bond between two like atoms of a non-metal or metalloid to those atoms.", "Electrons between the atoms, as in an electride, count as an atom's unless the density has a maximum there.", "The values leave out spin–orbit coupling."], "structure": {"cell": {"a": 2.903, "c": 18.624}, "sites": [["Mg", "1a", 0, 0, 0], ["Nb", "2g", 0, 0, 0.1921], ["Nb", "2g", 0, 0, 0.3977], ["Ir", "1d", 0.5, 0.5, 0.5], ["Ir", "2h", 0.5, 0.5, 0.0968], ["Ir", "2h", 0.5, 0.5, 0.2951]], "relaxed_in": "r²SCAN", "starting_structure": "a calculated one from the Alexandria database"}, "values": {"mean_charges_e": {"Mg": 1.6, "Nb": 1.29, "Ir": -1.35}, "charges_of_unlike_sites_e": {"Nb1": 1.33, "Nb2": 1.25, "Ir1": -1.26, "Ir2": -1.51, "Ir3": -1.24}, "mean_basin_volumes_Å3": {"Mg": 5.0, "Nb": 12.5, "Ir": 20.4}}, "ground_state": {"method": "r²SCAN", "program": "our DFT code", "energy_above_hull_meV_per_atom": 31, "magnetic_order": "none"}, "run_times": {"this_property": ["Our DFT code, r²SCAN single point with Bader charges (10 atoms, 576 k-points): 28 s on 4 vCPUs (AMD EPYC)."]}}